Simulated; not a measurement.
{"formula": "Nb2S2IBr", "space_group": "Imm2", "property": "effective masses", "method": {"name": "r²SCAN+rVV10 without spin–orbit coupling or phonons, as the bare bands' conductivity masses, averaged over each edge's carriers at 300 K", "program": "The DFT code and BoltzTraP2 26.3.1"}, "notes": ["A carrier's mass is the harmonic mean over directions.", "The distance to the next band is the least at one k-point, among the states within 0.1 eV of the edge.", "Coordinates of k are in the reciprocal axes of the conventional cell."], "caution": "Some of these results are doubtful; see the notes after them.", "structure": {"cell": {"a": 7.543, "b": 7.368, "c": 10.301}, "sites": [["Nb", "4c", 0.2144, 0, 0], ["Nb", "4d", 0, 0.1851, 0.1909], ["S", "4c", 0.2641, 0, 0.2286], ["S", "4d", 0, 0.234, 0.9589], ["I", "4c", 0.2529, 0, 0.7105], ["Br", "4d", 0, 0.2588, 0.465]], "relaxed_in": "r²SCAN+rVV10", "starting_structure": "a calculated one, made by putting other elements into a structure from the Materials Project or the Crystallography Open Database and relaxing it with the learned potential PET-OMat"}, "values": {"electron_mass_mₑ": 1.4, "electron_masses_by_direction_mₑ": {"along a": 0.61, "along c": 3.4, "along b": 5.6}, "electron_density_of_states_mass_mₑ": 2.0, "effective_density_of_conduction_states_at_300_K_per_cm3": 7.2e+19, "conduction_bottom_at": "zone-boundary point k = (0, 0, 1)", "distance_to_the_next_conduction_band_eV": 0.37, "hole_mass_mₑ": 4.3, "hole_masses_by_direction_mₑ": {"along a": 2.1, "along b": 5.6, "along c": 21}, "hole_density_of_states_mass_mₑ": 4.2, "effective_density_of_valence_states_at_300_K_per_cm3": 2.2e+20, "valence_top_at": "zone-boundary point k = (0, 0, 1)", "distance_to_the_next_valence_band_eV": 0.41}, "ground_state": {"method": "r²SCAN+rVV10", "program": "dft", "energy_above_hull_meV_per_atom": 17, "magnetic_order": "none"}, "notes_on_the_results": {"notes": ["The gap of these bands, 0.33 eV, is well under HSE06's with spin–orbit coupling, 0.92, so their edges may be other states than the real ones, or have other shapes.", "The remaining notes are on the crystal's structure and ground state.", "In r²SCAN+rVV10, a gap as narrow as this crystal's is often half the real one, or less."], "on_the_method": {"known_error": "We have no test on bands as narrow as its holes', whose masses depend strongly on the functional, and whose real carriers often hop as small polarons."}}, "run_times": {"this_property": ["r²SCAN+rVV10 single point with band energies, 5 runs (12 atoms, 72 k-points): from 11 s (bands at 38 k-points) to 63 s (bands at 320 k-points) on 16 vCPUs, summing to 3.0 min.", "BoltzTraP2, band interpolation and Boltzmann transport (12 atoms, 4 bands, 433 irreducible k-points): 4 s on 4 vCPUs (Intel Xeon).", "Together these used 49 vCPU-minutes."]}}